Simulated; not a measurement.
{"formula": "Cs2O", "space_group": "R-3m", "property": "Seebeck coefficient against doping and temperature", "of": {"carriers": "electrons"}, "method": {"name": "Boltzmann equation at a constant relaxation time, on HSE06's bands with spin–orbit coupling, as our own script fitted them to its levels and r²SCAN's", "program": "The DFT code and BoltzTraP2 26.3.1", "known_error": "In our only tests with gaps over 1 eV in r²SCAN, on three oxides and TiCoSb, whose gaps reach 2.2 eV, it fell short of all 14 measured coefficients, typically by a third."}, "notes": ["BoltzTraP2 interpolated the bands from 146 k-points that symmetry leaves distinct, and misses further points near the edges by about 1 meV.", "Each mass is that of one parabolic band with as many electrons and the same conductivity or Seebeck coefficient.", "The values without an axis are for grains of all orientations side by side.", "While one sign of carrier conducts, the coefficient depends on how the relaxation time changes with energy, and not on its length. The second set of values has scattering in proportion to the density of states, which in doped crystals missed measurements by more, nearly always falling short, and sometimes had the wrong sign.", "The highest power factor is sought among the dopings of 10¹⁷ to 10²¹ per cm³ that give the coefficient the carriers' own sign, and leave the Fermi level within 0.5 eV of the gap.", "Doping only moves the Fermi level in the static crystal's bands, which is crude at 10²¹ per cm³. Phonon drag and polarons are left out, and whether the crystal can be so doped or so heated isn't calculated.", "The remaining notes are on the crystal's structure and ground state.", "The gap in r²SCAN+rVV10 is typically 20 to 30% too narrow, by our tests."], "caution": "Some of these results are doubtful; see the notes after them.", "values": {"net_doping_per_cm3": [1e+18, 1e+19, 1e+20, 1e+21], "seebeck_coefficient_microvolt_per_K": {"300 K": [-369, -182, -54, null], "600 K": [-460, -266, -102, null], "900 K": [-514, -318, -140, null]}, "seebeck_coefficient_with_scattering_by_density_of_states_microvolt_per_K": {"300 K": [-319, -140, -30, null], "600 K": [-408, -216, -63, null], "900 K": [-459, -264, -92, null]}, "seebeck_coefficient_by_axis_microvolt_per_K": {"a": {"300 K": [-369, -182, -54, null], "600 K": [-459, -265, -101, null], "900 K": [-513, -317, -140, null]}, "c": {"300 K": [-370, -182, -54, null], "600 K": [-460, -266, -102, null], "900 K": [-515, -319, -142, null]}}, "conductivity_over_relaxation_time_1e18_per_ohm_m_s": {"300 K": [0.072, 0.71, 6.5, null], "600 K": [0.069, 0.68, 6.4, null], "900 K": [0.066, 0.65, 6.1, null]}, "conductivity_over_relaxation_time_by_axis_1e18_per_ohm_m_s": {"a": {"300 K": [0.075, 0.74, 6.7, null], "600 K": [0.071, 0.71, 6.5, null], "900 K": [0.068, 0.67, 6.3, null]}, "c": {"300 K": [0.067, 0.67, 6.2, null], "600 K": [0.065, 0.64, 6.0, null], "900 K": [0.062, 0.61, 5.8, null]}}, "fermi_level_above_the_conduction_band_bottom_eV": {"300 K": [-0.04, 0.03, 0.19, null], "600 K": [-0.15, -0.02, 0.18, null], "900 K": [-0.27, -0.08, 0.16, null]}, "conductivity_mass_in_electron_masses": {"300 K": [0.39, 0.39, 0.43, null], "600 K": [0.41, 0.41, 0.44, null], "900 K": [0.43, 0.43, 0.46, null]}, "seebeck_mass_in_electron_masses": {"300 K": [0.38, 0.38, 0.39, null], "600 K": [0.38, 0.39, 0.39, null], "900 K": [0.39, 0.39, 0.4, null]}, "highest_power_factor_over_relaxation_time_1e10_W_per_m_K2_s": {"300 K": 2.5, "600 K": 6.9, "900 K": 12}, "doping_at_that_power_factor_per_cm3": {"300 K": 2e+19, "600 K": 6e+19, "900 K": 1e+20}, "seebeck_coefficient_at_that_power_factor_microvolt_per_K": {"300 K": -134, "600 K": -136, "900 K": -140}, "gap_of_these_bands_eV": 2.26}, "structure": {"cell": {"a": 4.132, "c": 19.421}, "sites": [["Cs", "6c", 0, 0, 0.2553], ["O", "3a", 0, 0, 0]], "relaxed_in": "r²SCAN+rVV10", "starting_structure": "a measured one from the Crystallography Open Database"}, "ground_state": {"method": "r²SCAN+rVV10", "program": "dft", "energy_above_hull_meV_per_atom": 0, "magnetic_order": "none"}, "notes_on_the_results": {"notes": ["The bands are r²SCAN's, corrected by a fit to HSE06's own levels at 58 k-points. Near the edges the fit misses a point that is left out of it by about 2 meV, on average.", "The bands have a gap of 2.26 eV, against a gap of 1.65 eV in r²SCAN with spin–orbit coupling.", "Within 0.3 eV of their bottom, the conduction bands have minima at Γ (one valley).", "A null Seebeck coefficient at one doping is where the Fermi level would lie over 0.5 eV beyond the gap, which wasn't calculated."]}, "run_times": {"this_property": ["r²SCAN single point, 2 runs (3 atoms): 4 s (108 k-points) and 6 s (500 k-points) on 4 vCPUs (AMD EPYC).", "r²SCAN single point with band energies, 3 runs (3 atoms, 108 k-points): from 4 s (bands at 11 k-points) to 5 s (bands at 19 k-points) on 4 vCPUs (AMD EPYC), summing to 14 s.", "r²SCAN+SOC single point with band energies, 5 runs (3 atoms, 108 k-points): from 7 s (bands at 4 k-points) to 12 s (bands at 106 k-points) on 4 vCPUs, summing to 46 s.", "Gaussian-process model of a hybrid's correction to the bands, 3 runs: 1 to 2 s each on 4 vCPUs (AMD EPYC), summing to 4 s.", "HSE06+SOC single point with band energies, 2 runs (3 atoms, 64 k-points, light settings): 24 s (bands at 20 k-points) and 25 s (bands at 28 k-points) on 16 vCPUs (AMD EPYC).", "BoltzTraP2, band interpolation and Boltzmann transport (3 atoms, 4 bands, 146 irreducible k-points): 6 s on 4 vCPUs (AMD EPYC).", "BoltzTraP2, band interpolation and search for valleys (3 atoms, 4 bands, 146 irreducible k-points): 4 s on 4 vCPUs (AMD EPYC).", "Together these used 19 vCPU-minutes."]}}